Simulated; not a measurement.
{"formula": "La3ScMg4", "space_group": "P4/mmm", "property": "relaxed structure and formation energy", "method": {"name": "r²SCAN", "program": "dft", "known_error": "On alloys and other crystals with few anions or none in our tests, it missed measured formation enthalpies by 0.05 eV per atom and volumes by 1.5% on average. Its competing phases and elements may have used any of our builds. Put on one zero, their energies agreed within 0.13 meV per atom in nine of ten, but about one magnetic run in fifty ended in another state."}, "notes": ["The hull is built from a list of measured and predicted phases of these elements, in the same method. Most of those were relaxed by a learned potential and then loosely by DFT, which in a few left the potential's cell as it was.", "In our tests the cohesive energies of 22 transition metals missed by 0.4 eV per atom on average, and a compound carries its elements' errors in proportion.", "The states at the Fermi level are averaged over about 0.1 eV.", "A label such as La1 counts that element's sites, in the structure's order.", "The formation energy is relative to double hcp La, hcp Sc (ferromagnetic in r²SCAN, unlike the real metal; the moments lower that metal by about 40 meV per Sc atom) and hcp Mg.", "Our list of phases has no other structure of this formula, so none was compared."], "caution": "Some of these results are doubtful; see the notes after them.", "structure": {"cell": {"a": 3.85, "c": 15.857}, "sites": [["La", "1a", 0, 0, 0], ["La", "2g", 0, 0, 0.2634], ["Sc", "1b", 0, 0, 0.5], ["Mg", "2h", 0.5, 0.5, 0.1307], ["Mg", "2h", 0.5, 0.5, 0.3972]], "relaxed_in": "r²SCAN", "before_relaxation": {"source": "a calculated one from the Alexandria database", "space_group": "P4/mmm", "cell": {"a": 3.848, "c": 15.701}, "sites": [["La", "1a", 0, 0, 0], ["La", "2g", 0, 0, 0.2628], ["Sc", "1b", 0, 0, 0.5], ["Mg", "2h", 0.5, 0.5, 0.1306], ["Mg", "2h", 0.5, 0.5, 0.3965]]}}, "values": {"formation_energy_eV_per_atom": -0.083, "energy_above_hull_meV_per_atom": 36, "cohesive_energy_eV_per_atom": 2.92, "band_gap_eV": 0.0, "states_at_fermi_level_per_eV_per_atom": 0.84, "unenhanced_sommerfeld_coefficient_mJ_per_K2_per_mol_of_atoms": 1.99, "density_g_per_cm3": 3.95, "volume_Å3_per_atom": 29.37, "magnetic_order": "ferrimagnetic", "kind_of_order_is_decided_in_this_method": false, "net_moment_μB_per_formula_unit": 0.56, "dimensions_of_bonding": 3, "is_polar": false, "nearest_neighbours_Å": {"Sc–Mg": 3.17, "La–Mg": 3.42}, "neighbours": {"La1": "8 Mg at 3.42 Å and 4 La at 3.85 Å", "La2": "8 Mg (4 at 3.44 and 4 at 3.45 Å), 1 Sc at 3.75 Å and 4 La at 3.85 Å", "Sc": "8 Mg at 3.17 Å and 2 La at 3.75 Å", "Mg1": "8 La (4 at 3.42 and 4 at 3.44 Å)", "Mg2": "4 Sc at 3.17 Å, 1 Mg at 3.26 Å and 4 La at 3.45 Å"}, "shortest_distances_of_other_pairs_Å": {"Sc–Sc": 3.85}, "lowest_mixture_of_other_formulas": [{"formula": "LaMg", "space_group": "Pm-3m", "share_of_atoms": 0.5, "formation_energy_eV_per_atom": -0.125, "structure_is_from": "the Materials Project"}, {"formula": "LaMg2", "space_group": "Fd-3m", "share_of_atoms": 0.375, "formation_energy_eV_per_atom": -0.15, "structure_is_from": "the Materials Project"}, {"formula": "Sc", "share_of_atoms": 0.125}], "energy_above_that_mixture_meV_per_atom": 36}, "notes_on_the_results": {"notes": ["DFT reaches this structure both by itself and after a learned potential has taken the relaxation's first steps. No distortion of lower symmetry was looked for, except any that an order of spins or orbitals brings, so the crystal may be unstable against one.", "The magnetic order is undecided, since the lowest states are too close to rank with confidence. DFT often gives a metal weak moments that the real one lacks, so this one's may not be real."]}, "run_times": {"relaxation_and_ground_state": ["The learned potential PET-MAD, first guess at the structure, which DFT may not use (8 atoms): 12 s on 4 vCPUs (AMD EPYC).", "r²SCAN single point, 10 runs (8 atoms): from 7 s (243 k-points, light settings) to 66 s (243 k-points, spin-polarised, light settings) on 4 vCPUs (AMD EPYC), summing to 5.6 min.", "r²SCAN single point, 11 runs (16 atoms, spin-polarised): from 14 s to 53 s (both of those: 100 k-points, light settings) on 16 vCPUs (AMD EPYC), summing to 6.2 min.", "r²SCAN relaxation, 2 runs (8 atoms, 196 k-points, spin-polarised): 13 s (2 steps) and 47 s (9 steps) on 16 vCPUs (AMD EPYC).", "r²SCAN relaxation (8 atoms, 64 k-points, spin-polarised, 5 steps): 40 s on 4 vCPUs (AMD EPYC).", "r²SCAN single point with band energies (8 atoms, 400 k-points, bands at 111 k-points, spin-polarised): 28 s on 16 vCPUs (AMD EPYC).", "Together these used 2.5 vCPU-hours."]}}